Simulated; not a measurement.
{"formula": "Sc3RhIn2GaGe2", "space_group": "Amm2", "property": "relaxed structure and formation energy", "method": {"name": "r²SCAN", "program": "dft", "known_error": "On alloys and other crystals with few anions or none in our tests, it missed measured formation enthalpies by 0.05 eV per atom and volumes by 1.5% on average. Its competing phases and elements may have used any of our builds. Put on one zero, their energies agreed within 0.13 meV per atom in nine of ten, but about one magnetic run in fifty ended in another state."}, "notes": ["A learned potential took the relaxation's first steps, and DFT finished it. No distortion of lower symmetry was looked for, except any that an order of spins or orbitals brings, so the crystal may be unstable against one.", "The hull is built from a list of measured and predicted phases of these elements, in the same method. Most of those were relaxed by a learned potential and then loosely by DFT, which in a few left the potential's cell as it was.", "In our tests the cohesive energies of 22 transition metals missed by 0.4 eV per atom on average, and a compound carries its elements' errors in proportion.", "The states at the Fermi level are averaged over about 0.1 eV.", "A label such as Sc1 counts that element's sites, in the structure's order.", "Our list of phases has no other structure of this formula, so none was compared."], "values": {"formation_energy_eV_per_atom": -0.739, "energy_above_hull_meV_per_atom": 30, "cohesive_energy_eV_per_atom": 4.4, "band_gap_eV": 0.0, "states_at_fermi_level_per_eV_per_atom": 0.31, "unenhanced_sommerfeld_coefficient_mJ_per_K2_per_mol_of_atoms": 0.73, "density_g_per_cm3": 6.65, "volume_Å3_per_atom": 18.93, "magnetic_order": "none", "dimensions_of_bonding": 3, "is_polar": true, "nearest_neighbours_Å": {"Rh–Ga": 2.56, "Ga–Ge": 2.6, "In–Ge": 2.69, "Sc–Rh": 2.75, "Sc–Ge": 2.89}, "neighbours": {"Sc1": "4 Ge at 2.89 Å, 1 Rh at 3.04 Å, 2 Ga at 3.09 Å, 4 In at 3.25 Å and 2 Sc at 3.57 Å", "Sc2": "1 Rh at 2.75 Å, 4 Ge (2 at 2.89 and 2 at 3.01 Å), 4 In (2 at 3.17 and 2 at 3.18 Å), 2 Ga at 3.19 Å and 4 Sc (1 at 3.57, 2 at 3.64 and 1 at 3.71 Å)", "Rh": "2 Ga at 2.56 Å, 4 In at 2.72 Å and 3 Sc (2 at 2.75 and 1 at 3.04 Å)", "In": "2 Ge at 2.69 and 2.71 Å, 2 Rh at 2.72 Å, 1 Ga at 2.94 Å, 1 In at 3.00 Å and 6 Sc (2 at 3.17, 2 at 3.18 and 2 at 3.25 Å)", "Ga": "2 Rh at 2.56 Å, 2 Ge at 2.60 Å, 2 In at 2.94 Å and 6 Sc (2 at 3.09 and 4 at 3.19 Å)", "Ge": "1 Ga at 2.60 Å, 2 In at 2.69 and 2.71 Å and 6 Sc (4 at 2.89 and 2 at 3.01 Å)"}, "shortest_distances_of_other_pairs_Å": {"Ge–Ge": 3.91}, "lowest_mixture_of_other_formulas": [{"formula": "ScRhIn5", "space_group": "P4/mmm", "share_of_atoms": 0.311, "formation_energy_eV_per_atom": -0.459, "structure_is_by_analogy": true}, {"formula": "Sc11Ga2Ge8", "space_group": "I4/mmm", "share_of_atoms": 0.267, "formation_energy_eV_per_atom": -0.907, "structure_is_by_analogy": true}, {"formula": "Sc3RhGa3Ge2", "space_group": "P-62m", "share_of_atoms": 0.257, "formation_energy_eV_per_atom": -0.847, "structure_is_from": "OQMD"}, {"formula": "ScRhGe", "space_group": "P-62m", "share_of_atoms": 0.114, "formation_energy_eV_per_atom": -1.055, "structure_is_from": "the Materials Project"}, {"formula": "ScGe", "space_group": "Cmcm", "share_of_atoms": 0.051, "formation_energy_eV_per_atom": -0.895, "structure_is_from": "the Materials Project"}], "energy_above_that_mixture_meV_per_atom": 30}, "structure": {"cell": {"a": 4.085, "b": 12.1, "c": 6.895}, "sites": [["Sc", "2a", 0, 0, 0], ["Sc", "4d", 0, 0.2017, 0.3769], ["Rh", "2a", 0, 0, 0.5592], ["In", "4e", 0.5, 0.1238, 0.7038], ["Ga", "2b", 0.5, 0, 0.3363], ["Ge", "4e", 0.5, 0.1617, 0.0887]], "relaxed_in": "r²SCAN", "before_relaxation": {"source": "a calculated one from the Open Quantum Materials Database", "space_group": "Amm2", "cell": {"a": 4.109, "b": 12.164, "c": 6.938}, "sites": [["Sc", "2a", 0, 0, 0], ["Sc", "4d", 0, 0.2026, 0.376], ["Rh", "2a", 0, 0, 0.5599], ["In", "4e", 0.5, 0.1246, 0.7032], ["Ga", "2b", 0.5, 0, 0.3361], ["Ge", "4e", 0.5, 0.1612, 0.0887]]}}, "notes_on_the_results": {"notes": ["The formation energy is relative to hcp Sc (ferromagnetic in r²SCAN, unlike the real metal; the moments lower that metal by about 40 meV per Sc atom), fcc Rh, tetragonal In, α-Ga and diamond Ge.", "No lower state came from starting with parallel or opposed spins."]}, "run_times": {"relaxation_and_ground_state": ["The learned potential PET-MAD, first guess at the structure, which DFT may not use (9 atoms): 11 s on 4 vCPUs (AMD EPYC).", "r²SCAN single point, 10 runs (9 atoms): from 10 s (192 k-points, light settings) to 29 s (180 k-points, spin-polarised, light settings) on 4 vCPUs (AMD EPYC), summing to 3.2 min.", "r²SCAN single point, 4 runs (18 atoms, spin-polarised, light settings): from 17 s (90 k-points) to 19 s (5×5×5 k-mesh) on 16 vCPUs (AMD EPYC), summing to 73 s.", "r²SCAN relaxation (9 atoms, 224 k-points, 5 steps): 14 s on 16 vCPUs (AMD EPYC).", "r²SCAN single point with band energies (9 atoms, 288 k-points, bands at 219 k-points): 14 s on 16 vCPUs (AMD EPYC).", "Together these used 41 vCPU-minutes."]}}